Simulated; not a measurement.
{"title": "On CuCl₂(001), Al(CH₃)₃ hands one CH₃ to one Cu atom, and leaves with one of the surface's halogen atoms", "sort": "barrier of a ligand exchange", "process": "A model of a step in thermal atomic layer etching. Materials and reagents are varied systematically, so this pair needn't be a known or workable etch.", "equation": "Cl* + Al(CH₃)₃ → CH₃* + AlCl(CH₃)₂", "notation": "A star marks what is bound to the surface. Each gas is the one written molecule, though some would condense or form dimers, as those of Al and Ga do strongly.", "surface": "CuCl₂(001). The reacting atom is one of the top Cu atoms, chosen for its low coordination. It starts with 4 Cl as neighbours, of which no Cl is terminal. Only paths that hand the ligand to that atom were searched.", "series": [{"series": "On chlorides, heavier halides and chlorinated surfaces, Al(CH₃)₃ hands one CH₃ to a metal atom, and leaves with one of the surface's halogen atoms", "what_changes": "the surface", "here": "CuCl₂(001)"}, {"series": "On CuCl₂(001), a reagent hands one CH₃ to one Cu atom, and leaves with one of the surface's halogen atoms", "what_changes": "the reagent", "here": "Al(CH₃)₃"}], "method": {"slab": "The slab was cut from the crystal, at r²SCAN+rVV10's lattice, as a stoichiometric and nonpolar one whose ending the learned potential PET-MAD chose. Both its sides were relaxed in r²SCAN+rVV10 before its lowest atoms were held. Its ions start in high spin, all parallel. The searches for lower electronic states keep that order, and no Hubbard U is used. For this record DFT relaxed all but the 30 held atoms of the slab's 90 (Cu₃₀Cl₆₀), in a periodic cell of 13.04 by 13.04 Å at 101° (1.67 nm²) that is 27.5 Å high.", "dft": "Plane-wave PAW DFT, with a cutoff of 510 eV (around which the plane waves fade out), the Γ point alone, Gaussian smearing of 0.02 eV and a dipole correction. Each gas is one molecule in a box, at the same cutoff. Structures were converged on r²SCAN+rVV10's own forces, to 0.03 eV/Å unless a doubt says otherwise, by our optimiser, in which a learned potential only chooses the next point. Each energy is then a single point with a search for lower electronic states, magnetic ones included. The values in HSE06-D3(BJ), rev-vdW-DF2 and RPBE are such single points on r²SCAN+rVV10's structures, and not those methods' own minima or saddles. RPBE has no dispersion term, so can put a state that dispersion binds, as it does a large adsorbed molecule, far too high.", "search": "Paths were searched with the potential PET-MAD (PET-MAD-S 1.6, learned from r²SCAN without spin), with D3(BJ) added. From 48 choices of reacting atoms it relaxed 202 poses with the bonds half made, tried to climb from 32 of them to saddles, and drove the bonds from 20 other starts, and found 12 paths, repeats included. The choices were of these sorts: Al goes to a bridging Cl of the same Cu atom; Al goes to a bridging Cl that isn't bonded to that Cu atom. 3 of the lowest paths were then tried in DFT. The record gives one that runs downhill from the gas if there is one, and otherwise the lowest, preferring those without side reactions. Each saddle has a negative curvature in DFT, and was followed down on both sides. A lower path, or another reaction altogether, may exist. Any barrier between the gas and the path's start wasn't searched for in DFT. Where a path's products lie above its saddle, it was ranked mostly by their energy in the potential. The potential also searched for deeper bound states, from about 30 starts in which the ligand had already passed. In r²SCAN+rVV10, none had a rise to the products over 0.1 eV above the path's largest.", "zero_point_terms": "They are harmonic, from the vibrations of 19 atoms at and around the reacting bonds, with all the others held.", "warnings": "The optimiser's points go through the program's interface for dynamics, which can warn of a trajectory's energy whenever the search jumps to an unrelated structure. A real change of electronic state at a given structure shows against its single point, and is then listed as a doubt."}, "known_errors": ["This sort missed our check against the temperatures at which chlorosilanes begin to exchange Cl for F on fluoride powders, which tests only an order. Over 14 cases, the path's highest point over the free reagent in r²SCAN+rVV10 put 16 of 22 like pairs (73%) in the measured order, where the mark was 75% and chance gives 50%. No other reagent or sort of surface was tested. Si(CH₃)₄, which doesn't react, lay above SiCl₄ on 5 of the 5 fluorides that have both values, where the mark was 5 of 6. No single step's measured barrier was found.", "A search with twice the effort and another seed led DFT to a highest saddle or a product over 0.1 eV lower in 8 of 28 repeated cases (by up to 1.19 eV), and to another sort of outcome in 3. On bare oxides alone, it found a lower one in 4 of 7. A finer k-mesh changed 14 cases' energies by 0.003 eV on average (0.4% of their mean size), and by at most 0.01.", "Molecules and crystals passed our check of the changes between like cases, against measured or tabulated enthalpies, which include the vibrations that these energies lack. r²SCAN+rVV10's mean errors, with their shares of the enthalpies' mean size, were 0.17 eV (5%) for 19 sublimations of halides, 0.10 eV (9%) for 13 gaseous dimers and adducts, 0.31 eV (33%) for 9 gas reactions that each exchange two to four F for Cl (half of it from InF₃ alone) and 0.33 eV (35%) for 4 reactions that form gaseous acetylacetonates. In the first two groups its values mostly lie above the enthalpies. On r²SCAN+rVV10's structures the four shares were 4, 8, 50 and 52% in HSE06-D3(BJ); 11, 10, 39 and 46% in rev-vdW-DF2; 43, 42, 41 and 53% in RPBE; 4, 5, 35 and 24% in ωB97M-V.", "Energies are electronic ones, extrapolated to no smearing, with no zero-point, thermal or entropy terms and no spin–orbit coupling. They hold for this slab and coverage, and the slab's size wasn't varied for this case."], "doubts": ["Some of these results are doubtful; see the notes after them."], "reacting_bonds": {"site_and_mechanism": "Al goes to a bridging Cl of the same Cu atom", "bonds_to_form": ["C92–Cu22", "Al91–Cl73"], "bonds_to_break": ["Al91–C92"], "bonds_free_to_break_or_stay": ["Cl73–Cu22"]}, "outcome": "Two saddles were found on the path.", "values": [{"quantity": "barrier", "definition": "The energy of saddle 1 less that of the path's start. It's the path's largest rise from a minimum to a later saddle.", "eV": {"r²SCAN+rVV10": 0.96, "HSE06-D3(BJ)": 1.27, "rev-vdW-DF2": 0.6, "RPBE": 0.61}, "agreement": "The slab's 3 methods with dispersion span 0.67 eV, or 70% of r²SCAN+rVV10's value.", "zero_point_term_to_add_eV": {"r²SCAN+rVV10": -0.01}}, {"quantity": "saddle's energy from the gas", "definition": "The energy of saddle 1 less that of the reactants apart. It's negative where the saddle lies below the gas's level.", "eV": {"r²SCAN+rVV10": 0.47, "HSE06-D3(BJ)": 0.75, "rev-vdW-DF2": 0.06, "RPBE": 0.84}, "agreement": "The slab's 3 methods with dispersion agree on the sign, and span 0.69 eV, or 147% of r²SCAN+rVV10's value. RPBE, without dispersion, has the same sign as r²SCAN+rVV10.", "zero_point_term_to_add_eV": {"r²SCAN+rVV10": 0.0}}, {"quantity": "reverse barrier", "definition": "The energy of saddle 1 less that of the path's end. It's the largest such rise on the way back from the path's end.", "eV": {"r²SCAN+rVV10": 0.94, "HSE06-D3(BJ)": 0.44, "rev-vdW-DF2": 1.0, "RPBE": 0.94}, "agreement": "The slab's 3 methods with dispersion span 0.56 eV, or 60% of r²SCAN+rVV10's value.", "zero_point_term_to_add_eV": {"r²SCAN+rVV10": -0.12}}, {"quantity": "largest rise", "definition": "Each method's own largest rise from one state to a later one, between the reactants and the products, among the states that it calculated. In r²SCAN+rVV10 it's from the path's start to saddle 1.", "eV": {"r²SCAN+rVV10": 0.96, "HSE06-D3(BJ)": 1.27, "rev-vdW-DF2": 0.6, "RPBE": 0.84}, "agreement": "The slab's 3 methods with dispersion span 0.67 eV, or 70% of r²SCAN+rVV10's value.", "zero_point_term_to_add_eV": {"r²SCAN+rVV10": -0.01}}, {"quantity": "adsorption energy", "definition": "The energy of the path's start less that of the reactants apart. It's negative where the gas binds. That state is a chemically bound adduct, with Al91–Cl73 formed. Only places near the reacting sites were searched.", "eV": {"r²SCAN+rVV10": -0.49, "HSE06-D3(BJ)": -0.52, "rev-vdW-DF2": -0.55, "RPBE": 0.23}, "agreement": "The slab's 3 methods with dispersion agree on the sign, and span 0.06 eV, or 12% of r²SCAN+rVV10's value. RPBE, without dispersion, has the opposite sign to r²SCAN+rVV10.", "zero_point_term_to_add_eV": {"r²SCAN+rVV10": 0.01}}, {"quantity": "reaction energy", "definition": "The energy of the products apart less that of the reactants apart. It's negative where the step releases energy. The surface after was relaxed from this path's end, and may not be in its lowest form.", "eV": {"r²SCAN+rVV10": -0.18, "HSE06-D3(BJ)": 0.37, "rev-vdW-DF2": -0.67, "RPBE": -0.56}, "agreement": "The slab's 3 methods with dispersion disagree on the sign, and span 1.04 eV, at least twice the size of r²SCAN+rVV10's value. RPBE, without dispersion, has the same sign as r²SCAN+rVV10.", "zero_point_term_to_add_eV": {"r²SCAN+rVV10": 0.05}}, {"quantity": "reaction energy before anything leaves", "definition": "The energy of the path's end less that of the reactants apart.", "eV": {"r²SCAN+rVV10": -0.47, "HSE06-D3(BJ)": 0.31, "rev-vdW-DF2": -0.95, "RPBE": -0.11}, "agreement": "The slab's 3 methods with dispersion disagree on the sign, and span 1.26 eV, at least twice the size of r²SCAN+rVV10's value. RPBE, without dispersion, has the same sign as r²SCAN+rVV10.", "zero_point_term_to_add_eV": {"r²SCAN+rVV10": 0.11}}, {"quantity": "desorption energy of what leaves", "definition": "The energy of the products apart less that of the path's end. It includes the surface's relaxation afterwards, and no barrier to it was searched for.", "eV": {"r²SCAN+rVV10": 0.29, "HSE06-D3(BJ)": 0.06, "rev-vdW-DF2": 0.27, "RPBE": -0.45}, "agreement": "The slab's 3 methods with dispersion agree on the sign, and span 0.23 eV, or 79% of r²SCAN+rVV10's value. RPBE, without dispersion, has the opposite sign to r²SCAN+rVV10.", "zero_point_term_to_add_eV": {"r²SCAN+rVV10": -0.06}}], "rate_constants": {"about": "log₁₀ of rates in s⁻¹ over one saddle at one site, by harmonic transition-state theory. Each takes its method's energies, and r²SCAN+rVV10's quantum vibrations of the atoms that the zero-point terms cover, with those under 50 cm⁻¹ raised to that. The spread is that of the methods with dispersion. It isn't the whole error, since tunnelling, other paths, anharmonic motion and the other atoms' entropy are left out. None is given where a barrier is too low for the theory, or from a molecule that the method binds by under 3kT. They haven't been checked against measurements, and aren't rates of growth or etching.", "tables": [{"of": "From the gas over saddle 1. It's for a free site and an ideal gas at 1 Torr, and holds while adsorbed molecules mostly desorb again. None is given where they would mostly fill the site.", "rates": [{"celsius": 150, "log10_per_second": {"r²SCAN+rVV10": -5.7, "HSE06-D3(BJ)": -9.0, "rev-vdW-DF2": -0.8, "RPBE": -10.0}, "spread_in_decades": 8.2}, {"celsius": 250, "log10_per_second": {"r²SCAN+rVV10": -4.5, "HSE06-D3(BJ)": -7.2, "rev-vdW-DF2": -0.5, "RPBE": -8.0}, "spread_in_decades": 6.7}, {"celsius": 350, "log10_per_second": {"r²SCAN+rVV10": -3.7, "HSE06-D3(BJ)": -5.9, "rev-vdW-DF2": -0.3, "RPBE": -6.6}, "spread_in_decades": 5.6}]}, {"of": "From the path's start over saddle 1. The molecule can desorb instead, so this doesn't rank gases by how readily they react.", "rates": [{"celsius": 150, "log10_per_second": {"r²SCAN+rVV10": 0.8, "HSE06-D3(BJ)": -2.9, "rev-vdW-DF2": 5.0, "RPBE": null}, "spread_in_decades": 7.9}, {"celsius": 250, "log10_per_second": {"r²SCAN+rVV10": 2.9, "HSE06-D3(BJ)": 0.0, "rev-vdW-DF2": 6.4, "RPBE": null}, "spread_in_decades": 6.4}, {"celsius": 350, "log10_per_second": {"r²SCAN+rVV10": 4.4, "HSE06-D3(BJ)": 1.9, "rev-vdW-DF2": 7.3, "RPBE": null}, "spread_in_decades": 5.4}]}, {"of": "Backwards from the path's end over saddle 1. The molecule can desorb instead, so this doesn't rank gases by how readily they react.", "rates": [{"celsius": 150, "log10_per_second": {"r²SCAN+rVV10": 3.6, "HSE06-D3(BJ)": null, "rev-vdW-DF2": 2.8, "RPBE": null}}, {"celsius": 250, "log10_per_second": {"r²SCAN+rVV10": 5.5, "HSE06-D3(BJ)": null, "rev-vdW-DF2": 4.9, "RPBE": null}}, {"celsius": 350, "log10_per_second": {"r²SCAN+rVV10": 6.9, "HSE06-D3(BJ)": null, "rev-vdW-DF2": 6.4, "RPBE": null}}]}]}, "notes": ["The bond Al91–Cl73 is already made at the path's start, so the reagent is chemically bound there, and any barrier to that bond's forming is unknown.", "HSE06-D3(BJ)'s values are less sure, since the program warned of the path's start, saddle 1, saddle 2 and the path's end (lower energy magnetic state, changed order, gap may close).", "rev-vdW-DF2's values are less sure, since the program warned of the surface before the step, the path's start, saddle 1, saddle 2, the path's end and the surface after the step (lower energy magnetic state).", "RPBE's values are less sure, since the program warned of the surface before the step, the path's start, saddle 1, saddle 2, the path's end and the surface after the step (lower energy magnetic state).", "In 7 of the slabs the program warned of a lower magnetic state than the order that is kept."], "states": {"about": "All of these are r²SCAN+rVV10's, unless a key names another method. An atom's number is its place in the cell, and a bonded neighbour is any atom within about 1.3 times the sum of the covalent radii, which at a saddle can be a mere contact. Energies count from the surface before the step, with any arriving gas far away. An imaginary wavenumber is from DFT's curvature along a direction that the optimiser's model gave, so its size is a lower limit. Stiff vibrations are the harmonic ones above 1300 cm⁻¹, of the atoms around the reacting bonds alone. Atoms' moments are Hirshfeld's. A slab's gap and edges are those of the whole thin slab at its k-points, surface states and underside included, so they aren't the material's own. Where a molecule has no bound empty level, its LUMO is a state of its box. The dipole is the whole cell's, and is positive where its positive end is on top.", "in_order": [{"state": "the surface before the step", "is": "a minimum", "lengths_Å": {"Cl73–Cu22": 2.28}, "bonded_neighbours_Å": {"Cu22": "Cl46 2.28, Cl54 2.28, Cl81 2.28, Cl73 2.28", "Cl73": "Cu22 2.28, Cu18 2.28"}, "bader_charges_e": {"Cu22": 1.01, "Cl73": -0.51}, "moments_muB": {"cell": 30.0, "Cu22": 0.58}, "gap_eV": {"r²SCAN+rVV10": 0.87, "HSE06-D3(BJ)": 2.54}, "band_edges_from_the_vacuum_eV": {"r²SCAN+rVV10": {"highest_filled": -7.12, "lowest_empty": -6.25}, "HSE06-D3(BJ)": {"highest_filled": -7.99, "lowest_empty": -5.45}}, "dipole_e_Å": 0.0}, {"state": "the arriving gas", "is": "a molecule of AlC₃H₉", "lengths_Å": {"Al91–C92": 1.95}, "bonded_neighbours_Å": {"Al91": "C100 1.95, C92 1.95, C96 1.95", "C92": "H93 1.09, H95 1.09, H94 1.10, Al91 1.95"}, "bader_charges_e": {"Al91": 2.35, "C92": -0.75}, "homo_lumo_gap_eV": {"r²SCAN+rVV10": 5.77, "HSE06-D3(BJ)": 6.42}}, {"state": "the path's start", "is": "a minimum", "energy_eV": -0.49, "lengths_Å": {"C92–Cu22": 4.38, "Al91–Cl73": 2.61, "Al91–C92": 1.97, "Cl73–Cu22": 2.34}, "bonded_neighbours_Å": {"Cu22": "Cl81 2.27, Cl46 2.27, Cl54 2.29, Cl73 2.34", "Cl73": "Cu18 2.33, Cu22 2.34, Al91 2.61", "Al91": "C100 1.97, C96 1.97, C92 1.97, Cl73 2.61", "C92": "H93 1.09, H94 1.09, H95 1.10, Al91 1.97"}, "bader_charges_e": {"Cu22": 1.0, "Cl73": -0.61, "Al91": 2.36, "C92": -0.71, "sum over the atoms from the gas": 0.17}, "moments_muB": {"cell": 30.0, "Cu22": 0.55}, "gap_eV": {"r²SCAN+rVV10": 0.21, "HSE06-D3(BJ)": 1.08}, "dipole_e_Å": 0.02}, {"state": "saddle 1", "is": "a saddle", "energy_eV": 0.47, "lengths_Å": {"C92–Cu22": 2.51, "Al91–Cl73": 2.44, "Al91–C92": 2.01, "Cl73–Cu22": 2.22}, "angles_deg": {"Al91–C92–Cu22": 84, "Cl73–Cu22–C92": 91, "C92–Al91–Cl73": 98, "Cu22–Cl73–Al91": 82}, "imaginary_wavenumber_per_cm": 82, "bonded_neighbours_Å": {"Cu22": "Cl81 2.20, Cl73 2.22, Cl55 2.24", "Cl73": "Cu22 2.22, Cu18 2.40, Al91 2.44", "Al91": "C100 1.95, C96 1.98, C92 2.01, Cl73 2.44", "C92": "H93 1.09, H95 1.10, H94 1.10, Al91 2.01"}, "bader_charges_e": {"Cu22": 0.88, "Cl73": -0.64, "Al91": 2.37, "C92": -0.7}, "moments_muB": {"cell": 28.0, "Cu22": -0.32}, "gap_eV": {"r²SCAN+rVV10": 0.14, "HSE06-D3(BJ)": 0.7}, "dipole_e_Å": 0.49, "other_bonds_since_the_reactants": "Cu22–Cl55 formed, and Cu22–Cl46 and Cu22–Cl54 parted"}, {"state": "intermediate 1", "is": "a minimum", "energy_eV": -0.16, "lengths_Å": {"C92–Cu22": 2.07, "Al91–Cl73": 2.32, "Al91–C92": 2.19, "Cl73–Cu22": 2.6}, "other_bonds_since_the_reactants": "Cu22–Cl55 formed, and Cu22–Cl46 parted"}, {"state": "saddle 2", "is": "a saddle", "energy_eV": 0.09, "lengths_Å": {"C92–Cu22": 1.99, "Al91–Cl73": 2.22, "Al91–C92": 2.74, "Cl73–Cu22": 2.78}, "angles_deg": {"Al91–C92–Cu22": 92, "Cl73–Cu22–C92": 92, "C92–Al91–Cl73": 89, "Cu22–Cl73–Al91": 87}, "imaginary_wavenumber_per_cm": 112, "bonded_neighbours_Å": {"Cu22": "C92 1.99, Cl81 2.23, Cl55 2.26, Cl54 2.38", "Cl73": "Al91 2.22, Cu18 2.44", "Al91": "C100 1.93, C96 1.93, Cl73 2.22", "C92": "H95 1.09, H94 1.09, H93 1.09, Cu22 1.99"}, "bader_charges_e": {"Cu22": 0.87, "Cl73": -0.76, "Al91": 2.36, "C92": -0.3}, "moments_muB": {"cell": 29.29, "Cu22": 0.32}, "gap_eV": {"r²SCAN+rVV10": 0.01, "HSE06-D3(BJ)": 1.02}, "dipole_e_Å": 0.8, "other_bonds_since_the_reactants": "Cu6–Cl46 and Cu22–Cl55 formed, and Cu22–Cl46 parted"}, {"state": "the path's end", "is": "a minimum", "energy_eV": -0.47, "lengths_Å": {"C92–Cu22": 1.97, "Al91–Cl73": 2.31, "Al91–C92": 3.97, "Cl73–Cu22": 2.78}, "bonded_neighbours_Å": {"Cu22": "C92 1.97, Cl81 2.17, Cl55 2.17, Cl54 2.34", "Cl73": "Al91 2.31, Cu18 2.39", "Al91": "C96 1.94, C100 1.95, Cl73 2.31, Cl70 2.32", "C92": "H95 1.08, H93 1.08, H94 1.09, Cu22 1.97"}, "bader_charges_e": {"Cu22": 0.9, "Cl73": -0.74, "Al91": 2.38, "C92": -0.13}, "moments_muB": {"cell": 28.0, "Cu22": 0.0}, "gap_eV": {"r²SCAN+rVV10": 0.08, "HSE06-D3(BJ)": 0.21}, "dipole_e_Å": 0.67, "other_bonds_since_the_reactants": "Cu6–Cl46, Cu22–Cl55 and Cl70–Al91 formed, and Cu2–Cl70, Cu6–Cl55 and Cu22–Cl46 parted"}, {"state": "the surface after the step", "is": "a minimum", "lengths_Å": {"C92–Cu22": 1.96}, "stiff_vibrations_per_cm": [1392, 1430, 3035, 3174, 3207], "bonded_neighbours_Å": {"Cu22": "C92 1.96, Cl46 2.18, Cl81 2.19, Cl54 2.30", "C92": "H94 1.08, H95 1.09, H93 1.09, Cu22 1.96"}, "bader_charges_e": {"Cu22": 0.9, "C92": -0.14}, "moments_muB": {"cell": 28.0, "Cu22": 0.0}, "gap_eV": {"r²SCAN+rVV10": 0.15, "HSE06-D3(BJ)": 1.19}, "band_edges_from_the_vacuum_eV": {"r²SCAN+rVV10": {"highest_filled": -6.27, "lowest_empty": -6.12}, "HSE06-D3(BJ)": {"highest_filled": -6.57, "lowest_empty": -5.38}}, "dipole_e_Å": 0.17, "other_bonds_since_the_reactants": "Cu18–Cl71 formed"}, {"state": "the leaving gas", "is": "a molecule of AlC₂H₆Cl", "lengths_Å": {"Al91–Cl73": 2.11}, "bonded_neighbours_Å": {"Cl73": "Al91 2.11", "Al91": "C96 1.94, C100 1.94, Cl73 2.11"}, "bader_charges_e": {"Cl73": -0.85, "Al91": 2.36}, "homo_lumo_gap_eV": {"r²SCAN+rVV10": 5.82, "HSE06-D3(BJ)": 6.49}}]}, "structures": {"about": "Positions in Å of the reacting groups and the atoms that hold them, with the vacuum along +z. The minima and saddles are r²SCAN+rVV10's. The slab is periodic in its plane, so two bonded atoms may be printed a cell apart.", "the path's start": "Cu18 7.98 10.54 13.16; Cu22 5.87 7.93 13.15; Cl46 7.49 8.78 11.81; Cl54 5.42 6.19 11.73; Cl55 7.85 6.36 14.46; Cl70 8.38 12.33 14.49; Cl73 6.29 9.74 14.56; Cl81 4.17 7.18 14.44; Al91 6.50 9.70 17.16; C92 5.55 8.01 17.51; H93 4.48 8.07 17.31; H94 5.97 7.17 16.96; H95 5.68 7.80 18.58; C96 5.56 11.41 17.41; H97 5.46 11.57 18.49; H98 6.11 12.26 17.01; H99 4.56 11.41 16.98; C100 8.45 9.68 17.44; H101 8.97 10.45 16.87; H102 8.64 9.88 18.50; H103 8.90 8.71 17.21", "saddle 1": "Cu18 7.98 10.56 13.08; Cu22 6.04 7.64 14.91; Cl46 7.60 8.79 11.83; Cl54 5.41 6.11 11.89; Cl55 7.86 6.37 14.60; Cl70 8.37 12.33 14.43; Cl73 6.33 9.83 14.67; Cl81 3.92 7.15 14.62; Al91 6.66 9.72 17.09; C92 5.78 7.93 17.40; H93 4.69 7.96 17.36; H94 6.13 6.98 16.97; H95 6.06 7.84 18.45; C96 5.46 11.20 17.63; H97 5.35 11.19 18.71; H98 5.90 12.15 17.32; H99 4.47 11.10 17.17; C100 8.57 9.81 17.45; H101 9.08 10.61 16.92; H102 8.71 9.99 18.52; H103 9.09 8.88 17.22", "saddle 2": "Cu18 7.99 10.49 12.98; Cu22 5.84 6.95 14.78; Cl46 7.67 8.75 11.68; Cl54 5.40 6.38 12.51; Cl55 7.99 6.25 14.62; Cl70 8.32 12.26 14.37; Cl73 6.21 9.67 14.43; Cl81 3.63 7.21 14.97; Al91 6.35 9.81 16.63; C92 6.04 7.09 16.75; H93 5.26 7.70 17.21; H94 5.85 6.05 17.02; H95 7.06 7.35 17.04; C96 4.66 10.31 17.42; H97 4.66 10.15 18.50; H98 4.47 11.38 17.24; H99 3.82 9.77 16.98; C100 8.14 9.86 17.37; H101 8.62 10.82 17.14; H102 8.11 9.76 18.45; H103 8.79 9.08 16.97", "the path's end": "Cu18 7.82 10.45 13.11; Cu22 5.74 6.91 14.81; Cl46 7.54 8.75 11.71; Cl54 5.34 6.43 12.56; Cl55 7.81 6.28 14.74; Cl70 8.13 12.15 14.73; Cl73 6.14 9.66 14.62; Cl81 3.60 7.16 15.06; Al91 7.07 10.87 16.36; C92 5.93 7.09 16.76; H93 5.16 7.80 17.06; H94 5.73 6.07 17.09; H95 6.94 7.43 16.94; C96 5.73 11.88 17.32; H97 5.81 11.67 18.39; H98 5.84 12.96 17.19; H99 4.71 11.64 17.01; C100 8.38 9.79 17.31; H101 9.25 10.41 17.57; H102 7.96 9.44 18.26; H103 8.77 8.93 16.77"}, "notes_on_the_results": {"doubts": ["The total spin changes between the path's start and saddle 1. The crossing between the spin states wasn't calculated, and may lie higher or slow the step.", "The total spin changes between saddle 1 and intermediate 1. The crossing between the spin states wasn't calculated, and may lie higher or slow the step.", "The total spin changes between saddle 2 and the path's end. The crossing between the spin states wasn't calculated, and may lie higher or slow the step.", "The highest saddle lies 1.0 eV above the top of the potential's best path. Either the potential is that far off here, or DFT has lost a lower route.", "In saddle 1, saddle 2, the path's end and the surface after the step the gap has closed, or nearly, so electrons have probably moved in a way that this functional and cell describe poorly.", "The single point of the path's start, whose energy is the one used, lies 0.07 eV above the run that made its structure, so the two are probably in different electronic states.", "The program warned of the electronic state or energy of saddle 1 (changed order)."]}, "run_times": ["search for a molecule's low forms with the learned potential OrbMol-v2, 2 runs (10 to 13 atoms): 18 to 21 s each on 8 vCPUs (AMD EPYC).", "search for the step's paths with the learned potential PET-MAD and D3(BJ) (103 atoms): 3,209 s on 16 vCPUs (AMD EPYC).", "r²SCAN+rVV10 relaxation, with the learned potential PET-MAD choosing the steps, 11 runs (90 to 103 atoms): 189 to 638 s each on 16 vCPUs (AMD EPYC, Intel Xeon).", "r²SCAN+rVV10 single point, with a search for lower electronic states, 16 runs (90 to 103 atoms): 126 to 637 s each on 16 vCPUs (AMD EPYC, Intel Xeon).", "r²SCAN+rVV10 relaxation of a molecule in the DFT code, with the learned potential PET-MAD choosing the steps, 3 runs (10 to 13 atoms): 35 to 59 s each on 8 vCPUs (AMD EPYC).", "r²SCAN+rVV10 single point of a molecule in the DFT code, with a search for lower electronic states, 5 runs (10 to 13 atoms): 25 to 54 s each on 8 vCPUs (AMD EPYC).", "r²SCAN+rVV10 search for saddles and their ends in the DFT code, with the learned potential PET-MAD choosing the steps (103 atoms): 9,372 s on 16 vCPUs (AMD EPYC).", "rev-vdW-DF2 single point of a molecule in the DFT code, with a search for lower electronic states, 4 runs (10 to 13 atoms): 25 to 37 s each on 8 vCPUs (AMD EPYC).", "RPBE single point of a molecule in the DFT code, with a search for lower electronic states, 4 runs (10 to 13 atoms): 11 to 19 s each on 8 vCPUs (AMD EPYC).", "HSE06-D3(BJ) single point of a molecule in the DFT code, with a search for lower electronic states, 4 runs (10 to 13 atoms): 23 to 41 s each on 8 vCPUs (AMD EPYC).", "rev-vdW-DF2 single point, with a search for lower electronic states, 3 runs (90 to 93 atoms): 91 to 247 s each on 16 vCPUs (AMD EPYC).", "RPBE single point, with a search for lower electronic states, 3 runs (90 to 93 atoms): 75 to 159 s each on 16 vCPUs (AMD EPYC, Intel Xeon).", "HSE06-D3(BJ) single point, with a search for lower electronic states, 3 runs (90 to 93 atoms): 19 to 36 s each on one H200.", "rev-vdW-DF2 single points on 5 structures in the DFT code, with a search for lower electronic states (103 atoms): 989 s on 16 vCPUs (Intel Xeon).", "RPBE single points on 5 structures in the DFT code, with a search for lower electronic states (103 atoms): 908 s on 16 vCPUs (AMD EPYC).", "HSE06-D3(BJ) single points on 5 structures in the DFT code, with a search for lower electronic states (103 atoms): 159 s on one H200.", "r²SCAN+rVV10 force constants by finite differences in the DFT code, 6 runs (90 to 103 atoms): 612 to 2,828 s each on 16 vCPUs (AMD EPYC, Intel Xeon).", "r²SCAN+rVV10 force constants by finite differences in the DFT code, 2 runs (10 to 13 atoms): 281 to 314 s each on 8 vCPUs (AMD EPYC).", "search for bound states with the learned potential PET-MAD and D3(BJ) (103 atoms): 283 s on 16 vCPUs (AMD EPYC).", "search for low forms with the learned potential PET-MAD and D3(BJ) (93 atoms): 865 s on 16 vCPUs (AMD EPYC).", "anneals by molecular dynamics, and relaxations with a learned potential, and not DFT (93 atoms): 50 s on one shared H100.", "r²SCAN+rVV10 relaxation of a molecule in the DFT code, with the learned potential OrbMol-v2 choosing the steps, 2 runs (10 to 13 atoms): 19 to 20 s each on 16 vCPUs (AMD EPYC).", "a run of the DFT code that needed more memory, 2 runs (10 to 13 atoms): 31 to 33 s each on 8 vCPUs (AMD EPYC).", "ωB97M-V single point of a molecule in the DFT code, with a search for lower electronic states, 2 runs (10 to 13 atoms): 17 to 19 s each on one H200."]}